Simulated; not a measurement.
{"formula": "NaLi2PO4", "space_group": "Pnma", "property": "effective masses", "method": {"name": "r²SCAN without spin–orbit coupling or phonons, as the bare bands' conductivity masses, averaged over each edge's carriers at 300 K", "program": "The DFT code and BoltzTraP2 26.3.1", "known_error": "We have no test on bands as narrow as its holes', whose masses depend strongly on the functional, and whose real carriers often hop as small polarons, while in our tests the electrons' masses of 12 semiconductors were 8% off HSE06's."}, "notes": ["A carrier's mass is the harmonic mean over directions.", "The distance to the next band is the least at one k-point, among the states within 0.1 eV of the edge.", "The remaining notes are on the crystal's structure and ground state.", "The gap in r²SCAN is typically 20 to 30% too narrow, by our tests."], "structure": {"cell": {"a": 9.944, "b": 6.867, "c": 4.899}, "sites": [["Na", "4c", 0.1122, 0.25, 0.2389], ["Li", "8d", 0.1558, 0.0004, 0.7092], ["P", "4c", 0.4027, 0.25, 0.7023], ["O", "4c", 0.0562, 0.25, 0.7428], ["O", "4c", 0.3804, 0.25, 0.3888], ["O", "8d", 0.1618, 0.5657, 0.3251]], "relaxed_in": "r²SCAN", "starting_structure": "a measured one from the Crystallography Open Database"}, "values": {"electron_mass_mₑ": 0.58, "electron_masses_by_direction_mₑ": {"along b": 0.55, "along c": 0.59, "along a": 0.6}, "electron_density_of_states_mass_mₑ": 0.57, "effective_density_of_conduction_states_at_300_K_per_cm3": 1.1e+19, "conduction_bottom_at": "Γ", "distance_to_the_next_conduction_band_eV": 1.0, "hole_mass_mₑ": 5.8, "hole_masses_by_direction_mₑ": {"along a": 4.5, "along b": 5.0, "along c": 11}, "hole_density_of_states_mass_mₑ": 9.4, "effective_density_of_valence_states_at_300_K_per_cm3": 7.2e+20, "valence_top_at": "Γ", "distance_to_the_next_valence_band_eV": 0.0}, "ground_state": {"method": "r²SCAN", "program": "dft", "energy_above_hull_meV_per_atom": 0, "magnetic_order": "none"}, "run_times": {"this_property": ["r²SCAN single point with band energies, 5 runs (32 atoms, 36 k-points): from 7 s (bands at 36 k-points) to 23 s (bands at 320 k-points) on 16 vCPUs (AMD EPYC), summing to 84 s.", "r²SCAN single point with band energies (32 atoms, 36 k-points, bands at 4 k-points): 14 s on 4 vCPUs (AMD EPYC).", "BoltzTraP2, band interpolation and Boltzmann transport (32 atoms, 11 bands, 454 irreducible k-points): 10 s on 4 vCPUs (AMD EPYC).", "Together these used 24 vCPU-minutes."]}}